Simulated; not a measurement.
{"formula": "Cs3RuCl7", "space_group": "P4/mbm", "property": "magnetic ordering temperature, exchange couplings and magnons", "method": {"name": "r²SCAN+rVV10 fit to collinear orders' energies, with a classical Monte Carlo", "program": "The DFT code and UppASD 6.0.2", "known_error": "On insulators in our tests, it came within a quarter of the measured ordering temperature for 8 of 17, and was mostly too high."}, "notes": ["The couplings are from the energies of collinear orders, with the relaxed crystal held. 9 runs were made, in cells of up to 44 atoms. The k-meshes have 16 to 36 points.", "The magnons are from linear spin-wave theory without anisotropy.", "The Curie–Weiss temperature is much rougher than an ordering temperature, and can have the wrong sign where couplings compete.", "A coupling's neighbours are the number of such pairs that an atom of its first site has, on average.", "With the same couplings, quantum spins S would have mean-field and Curie–Weiss temperatures (S + 1)/S times as large as these classical ones.", "The remaining notes are on the crystal's structure and ground state.", "Without a U, the gap in r²SCAN+rVV10 of a compound with moments on an open d shell can be several times too narrow.", "r²SCAN+rVV10 can choose the wrong magnetic order, or give one to a crystal that really has none."], "caution": "Some of these results are doubtful; see the notes after them.", "values": {"neel_temperature_K": 12, "mean_field_temperature_K": 18, "curie_weiss_temperature_K": 0.036, "model_keeps_the_order": true, "magnon_bandwidth_meV": 6.9, "fastest_magnon_speed_km_per_s": 2.5, "slowest_magnon_speed_km_per_s": 1.7, "mean_spins_with_what_they_induce_μB": {"Ru": 2.0}, "chief_couplings": [{"pair": "Ru–Ru", "distance_Å": 6.97, "neighbours": 4, "spins": "parallel", "J_meV": 0.58}, {"pair": "Ru–Ru", "distance_Å": 7.11, "neighbours": 2, "spins": "opposed", "J_meV": -1.16}]}, "structure": {"cell": {"a": 9.859, "c": 7.109}, "sites": [["Cs", "2a", 0, 0, 0], ["Cs", "4h", 0.1788, 0.6788, 0.5], ["Ru", "2d", 0, 0.5, 0], ["Cl", "2b", 0, 0, 0.5], ["Cl", "4g", 0.1681, 0.6681, 0], ["Cl", "8k", 0.382, 0.882, 0.2313]], "relaxed_in": "r²SCAN+rVV10", "starting_structure": "a calculated one from the Alexandria database"}, "ground_state": {"method": "r²SCAN+rVV10", "program": "dft", "energy_above_hull_meV_per_atom": 35, "magnetic_order": "antiferromagnetic"}, "notes_on_the_results": {"notes": ["They are fitted to E = −Σ J e·e over pairs of unit vectors, so a positive J favours parallel spins. There are 2 couplings, out to 7.1 Å, which take in those of longer bonds. The fit misses the energies by 0.11 meV per spin, where those energies span 4.6 meV per spin. So large a misfit could hide weak couplings that matter, so the results are rough.", "All of one atom's couplings add up to: Ru +4.63 meV. In such a sum each counts as positive where it favours this order. In the model, parallel spins lie 2.3 meV per spin above this order, with the structure held.", "In the model this order is stable against every small turn, so no spiral, canting or other order lies lower.", "The remaining notes are on the crystal's structure and ground state.", "The ground state leaves out spin–orbit coupling, which is strong on Ru, and can change or remove the moments, and with them the order and any gap."]}, "run_times": {"this_property": ["r²SCAN+rVV10 single point, 9 runs (spin-polarised): from 18 s (22 atoms, 36 k-points) to 54 s (44 atoms, 3×3×3 k-mesh) on 16 vCPUs (Intel Xeon), summing to 4.9 min.", "UppASD, classical Heisenberg Monte Carlo temperature scan with the model's ground state and spin waves (4 spins and 12 couplings per cell, supercells of some thousands of spins): 19 s on 16 vCPUs (AMD EPYC).", "Together these used 84 vCPU-minutes."]}}